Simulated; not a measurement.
{"formula": "Ba2GaGeN", "space_group": "P2_1/m", "property": "vacancy", "of": {"defect": "Ba vacancy", "site": ["Ba", "2e", 0.2033, 0.25, 0.9609], "charge": 0}, "method": {"name": "r²SCAN+rVV10 supercell, relaxed in a fixed cell", "program": "dft", "known_error": "In 25 pure metals the vacancy's energy was 0.3 eV from the measured one on average and up to 1.1 eV off, and five vacancies other than O's in compounds with a gap were 0.2 to 1.1 eV too low; no alloy or metallic compound was checked, and of magnetic compounds only two oxides, whose O vacancies were 0.3 and 0.9 eV too high."}, "notes": ["It is in a supercell of 60 atoms that repeats every 11.1 Å.", "In the compound the chemical potential of Ba is at most its element's, and wherever it is lower, the vacancy costs less by as much.", "This functional tends to spread holes that may really be localised, with a distortion and a deep level, and no starting structure was made to localise a single one.", "Only the neutral defect was calculated, though in a crystal with a gap a charged one may cost less.", "An element's sites are numbered in the order in which the structure lists them."], "caution": "The crystal's structure or ground state is in some doubt; see the notes after the results.", "structure": {"cell": {"a": 7.246, "b": 4.184, "c": 9.265, "beta": 108.86}, "sites": [["Ba", "2e", 0.1887, 0.25, 0.3819], ["Ba", "2e", 0.2033, 0.25, 0.9609], ["Ga", "2e", 0.5398, 0.25, 0.754], ["Ge", "2e", 0.6575, 0.25, 0.297], ["N", "2e", 0.8146, 0.25, 0.8281]], "relaxed_in": "r²SCAN+rVV10", "starting_structure": "a measured one from the Crystallography Open Database"}, "values": {"formation_energy_with_its_atom_put_in_its_element_eV": 3.76, "the_same_with_no_atom_moved_eV": 4.77, "element_as": "bcc Ba (space group Im-3m)", "change_of_net_moment_muB": null}, "ground_state": {"method": "r²SCAN+rVV10", "program": "dft", "energy_above_hull_meV_per_atom": 0, "magnetic_order": "none"}, "notes_on_the_results": {"notes": ["Of the sites that DFT relaxed, the cheapest is Ba2.", "Relaxing moves the nearest atoms: 3 N by 0.26 Å outwards on average.", "It has a moment of 0.71 μB. This cell's electrons don't divide between the spins in whole numbers, as a lone defect's would, so its moment is unsure. The crystal's gap in r²SCAN+rVV10 is 0.10 eV, and the vacancy leaves 2.0 holes in the valence band or near it. Electrons or holes crowd the band of so small a cell, and an estimate of that, 0.28 eV, has been taken off the energy. Even so, the vacancy's energy can lie 0.5 eV from a lone one's.", "A learned potential (PET-OMat) gave DFT its first guesses, and found no other low minimum by pushing the atoms around this vacancy. Also relaxed: Ba1, 0.01 eV higher (its largest move is N's 0.32 Å).", "The remaining notes are on the crystal's structure and ground state.", "In r²SCAN+rVV10, a gap as narrow as this crystal's is often half the real one, or less."]}, "run_times": {"this_property": ["The learned potential PET-OMat, relaxations of a supercell with a vacancy (59 atoms, 2 defect positions): 37 s on 16 vCPUs (AMD EPYC).", "r²SCAN+rVV10 relaxation in a fixed cell, 5 runs (8 k-points): from 41 s (59 atoms, 5 steps) to 2.1 min (59 atoms, spin-polarised, 4 steps) on 16 vCPUs (Intel Xeon), summing to 6.0 min.", "r²SCAN+rVV10 single point, 11 runs: from 18 s (10 atoms, 216 k-points) to 5.6 min (59 atoms, 36 k-points, spin-polarised) on 16 vCPUs, summing to 20 min.", "r²SCAN+rVV10 single point (10 atoms, 48 k-points): 23 s on 4 vCPUs (Intel Xeon).", "Together these used 7.1 vCPU-hours.", "Its runs, timed or not, include those on the perfect crystal, but not any shared ones behind its element's energy."]}}